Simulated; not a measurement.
{"formula": "TlNbV2O8", "space_group": "Pnma", "property": "relaxed structure and formation energy", "method": {"name": "r²SCAN", "program": "our DFT code", "known_error": "On oxides and halides in our tests, it missed measured formation enthalpies by 0.07 eV per atom and volumes by 1% on average. Its competing phases and elements may have used any of our builds. Put on one zero, their energies agreed within 0.13 meV per atom in nine of ten, but about one magnetic run in fifty ended in another state."}, "notes": ["The values with spin–orbit coupling rest on a further run, with no atom moved. All the others leave it out. In our tests on six compounds, our DFT code and VASP differed by 0.01 eV per atom on average in the coupling's effect on the formation energy.", "The hull is built from a list of measured and predicted phases of these elements, in the same method. Most of those were relaxed by a learned potential and then loosely by DFT, which in a few left the potential's cell as it was.", "In our tests the cohesive energies of 22 transition metals missed by 0.4 eV per atom on average, and a compound carries its elements' errors in proportion.", "Without spin–orbit coupling, which lowers free atoms of Tl, Pb, Bi and Po, the cohesive energy is too high.", "A label such as V1 counts that element's sites, in the structure's order.", "The formation energy is relative to hcp Tl, bcc Nb, bcc V and O₂ molecules.", "Our list of phases has no other structure of this formula, so none was compared.", "In our tests on thirteen oxides of pentavalent V, the gap in r²SCAN was from 13% narrower than the measured one to 30% wider, and more often wider."], "structure": {"cell": {"a": 14.989, "b": 5.604, "c": 8.98}, "sites": [["Tl", "4c", 0.0971, 0.25, 0.0611], ["Nb", "4c", 0.1593, 0.25, 0.5038], ["V", "4c", 0.339, 0.25, 0.2537], ["V", "4c", 0.4386, 0.25, 0.8153], ["O", "4c", 0.0356, 0.25, 0.5822], ["O", "4c", 0.2805, 0.25, 0.4227], ["O", "4c", 0.445, 0.25, 0.2865], ["O", "4c", 0.4597, 0.25, 0.6367], ["O", "8d", 0.1237, 0.0043, 0.357], ["O", "8d", 0.1893, 0.0013, 0.6505]], "relaxed_in": "r²SCAN", "before_relaxation": {"source": "a calculated one from the Materials Project", "space_group": "Pnma", "cell": {"a": 14.902, "b": 5.628, "c": 8.967}, "sites": [["Tl", "4c", 0.0977, 0.25, 0.0595], ["Nb", "4c", 0.1601, 0.25, 0.5032], ["V", "4c", 0.3409, 0.25, 0.2541], ["V", "4c", 0.4376, 0.25, 0.8133], ["O", "4c", 0.0342, 0.25, 0.5808], ["O", "4c", 0.284, 0.25, 0.4256], ["O", "4c", 0.449, 0.25, 0.2836], ["O", "4c", 0.4603, 0.25, 0.6333], ["O", "8d", 0.1255, 0.0037, 0.354], ["O", "8d", 0.1893, 0.0006, 0.652]]}}, "values": {"formation_energy_eV_per_atom": -2.478, "energy_above_hull_meV_per_atom": 0, "cohesive_energy_eV_per_atom": 5.86, "band_gap_eV": 2.82, "gap_is_direct": false, "least_direct_gap_eV": 2.83, "density_g_per_cm3": 4.64, "volume_Å3_per_atom": 15.71, "magnetic_order": "none", "formation_energy_with_spin_orbit_eV_per_atom": -2.462, "band_gap_with_spin_orbit_eV": 2.81, "least_direct_gap_with_spin_orbit_eV": 2.82, "dimensions_of_bonding": 3, "is_polar": false, "nearest_neighbours_Å": {"V–O": 1.62, "Nb–O": 1.96, "Tl–O": 2.66}, "neighbours": {"Tl": "6 O at 2.66 to 3.02 Å [4 more O at 3.57 to 3.59 Å]", "Nb": "6 O (1 at 1.96, 2 at 1.97 and 3 at 1.98 Å) [NbO₆ octahedron]", "V1 and V2": "4 O at 1.62 to 1.75 Å [VO₄ tetrahedron]", "O1, O2 and O6": "1 V at 1.72 to 1.75 Å and 1 Nb at 1.96 to 1.98 Å (V–O–Nb 142 to 168°)", "O3": "1 V at 1.62 Å and 1 Tl at 2.66 Å (V–O–Tl 160°)", "O4": "1 V at 1.63 Å and 3 Tl (1 at 2.72 and 2 at 3.01 Å)", "O5": "1 V at 1.74 Å, 1 Nb at 1.98 Å (V–O–Nb 149°) and 1 Tl at 3.02 Å"}, "shortest_distances_of_other_pairs_Å": {"Nb–V": 3.51, "Tl–V": 3.65}, "lowest_mixture_of_other_formulas": [{"formula": "Tl3V5O14", "space_group": "P31m", "share_of_atoms": 0.55, "formation_energy_eV_per_atom": -2.242, "structure_is_from": "the Materials Project"}, {"formula": "NbVO5", "space_group": "Pnma", "share_of_atoms": 0.292, "formation_energy_eV_per_atom": -2.718, "structure_is_from": "the Materials Project"}, {"formula": "TlNb5O13", "space_group": "Pbcm", "share_of_atoms": 0.158, "formation_energy_eV_per_atom": -2.757, "structure_is_by_analogy": true}], "energy_above_that_mixture_meV_per_atom": -16}, "notes_on_the_results": {"notes": ["DFT reaches this structure both by itself and after a learned potential has taken the relaxation's first steps. No distortion of lower symmetry was looked for, except any that an order of spins or orbitals brings, so the crystal may be unstable against one.", "Through its 6 O, Tl shares edges with 2 Tl, 1 Nb and 2 V, and corners with 2 Tl (Tl–O–Tl 138°) and 2 V. Through its 6 O, Nb shares an edge with 1 Tl, and corners with 6 V. Through its 4 O, V1 shares corners with 1 Tl and 3 Nb. Through its 4 O, V2 shares edges with 2 Tl, and corners with 1 Tl and 3 Nb.", "The relaxed crystal is itself among the listed phases, one from the Materials Project, and the Materials Project or the COD lists a sample in its space group.", "No moments survive from a start with parallel spins.", "The band gap is indirect, from Γ to a point near k = (0, 0.24, 0). At their nearest, the two edges' k-points lie 0.27 Å⁻¹ apart. The least direct gap lies at a point near k = (0, 0.22, 0). Here k is in the reciprocal axes of the conventional cell."]}, "run_times": {"relaxation_and_ground_state": ["The learned potential PET-OMat, first guess at the structure, which DFT may not use (48 atoms): 18 s on 4 vCPUs (AMD EPYC).", "Our DFT code, r²SCAN single point, 2 runs (48 atoms, 12 k-points, spin-polarised): 12 to 17 s each on 16 vCPUs (AMD EPYC).", "Our DFT code, r²SCAN single point (48 atoms, 12 k-points): 27 s on 4 vCPUs (AMD EPYC).", "Our DFT code, r²SCAN relaxation, 4 runs (48 atoms): from 16 s (12 k-points, 4 steps) to 27 s (12 k-points, 10 steps) on 16 vCPUs (AMD EPYC), summing to 84 s.", "Our DFT code, r²SCAN single point with band energies, 3 runs (48 atoms, 12 k-points): from 19 s (bands at 15 k-points) to 29 s (bands at 42 k-points) on 16 vCPUs (AMD EPYC), summing to 73 s.", "Our DFT code, r²SCAN+SOC single point with band energies (48 atoms, 12 k-points, bands at 15 k-points): 49 s on 16 vCPUs (AMD EPYC).", "Together these used 66 vCPU-minutes."]}}